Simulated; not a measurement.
{"material": "Ca on BAs(001)", "family": "semiconductors under one contact", "design": {"semiconductor": "BAs", "face": "(001)", "contact": "Ca"}, "name": "Ca on BAs(001)", "semiconductor": "BAs", "semiconductor_face": "(001)", "contact": "Ca", "contact_structure": "fcc", "contact_space_group": "Fm-3m", "spin": "none, so any magnetic order is left out", "terminating_element": null, "segregated_element": null, "method": "Periodic cells of alternating semiconductor and contact, each with two interfaces and its own orientation of the contact, which takes the strain. The learned potential PET-MAD chose each cell's endings and arrangement. Our DFT code then relaxed all but the semiconductor's middle in r²SCAN (PAW, 480 eV). A barrier joins r²SCAN's Fermi level to the bulk's HSE06 band edges through the electrostatic potential in that middle, with spin–orbit coupling in the valence edge. It and the interface energy are means of the cell's two interfaces. The interface energy is against the bulk semiconductor and the strained contact, whose strain energy is the learned potential's, at the chemical potentials given, which are in the middle of any range that is left free, and against the pure element for any added atoms. That with no reservoir has each cell at the potentials that favour it least, of those that the two crystals allow. A relaxation has settled once its forces are under 0.12 eV/Å and the next step promises under 0.03 eV, or once they are under 0.35 eV/Å and two steps have gained under 0.03 eV.", "check_against_measurements": {"summary": "The calculated electron barriers were compared with 84 published values, for cleanly laid metals and a few silicides on 16 semiconductors, and their difference between two semiconductors under one contact was 0.42 eV off (root mean square), or 0.38 eV without two partly finished cases. Diamond, SiC, GaN and ZnO were then set aside, as their barriers had been 0.6 to 1.2 eV off in separate checks of changing the contact, and on the other eleven it was 0.30 eV off, against 0.58 eV for predicting none, with barriers that were 0.16 eV too low on average, and nearly 0.4 eV on ZnS, ZnTe and CdTe. The difference between two contacts on one III–V crystal was worse than predicting none, and so was that between two nitrides or other such compounds on Si or Ge. On Ge, counting a later comparison, six of the seven contacts that were calculated under 0.35 eV measure 0.49 to 0.60. The ordered alloys, InAs, GaSb, AlSb, AlP, BP, BAs, BeTe, CdSe, the polar faces of CdS, compound contacts on any of these but Si and Ge, hole barriers, interface energies and the effect of changing the face are unchecked.", "properties": {"electron barrier": {"bar": "missed, with an error in a change of 0.42 eV, against a bar of 0.40 and 1.50 for predicting no change, once two partly finished cases are counted", "least_change_taken_as_resolved": "0.45 eV"}}, "failed": {"a barrier's change between two contacts on one III–V crystal": "an error in a change of 0.22 eV, against a bar of 0.40 and 0.17 for predicting no change", "a barrier's change between two nitrides or other such compounds on Si or Ge": "an error in a change of 0.36 eV, against a bar of 0.40 and 0.26 for predicting no change"}}, "notes": ["arsenic's chemical potential is against its layers as r²SCAN relaxed them, which lie much further apart than in grey arsenic", "every interface is clean and at 0 K; the search lets the outer 3 to 4 Å of each crystal mix, which for a reactive metal can take up most or all of the contact, as that may be only 11 Å thick", "the search is short and can miss the lowest arrangement, and the barriers have no image lowering or band bending", "the k-mesh is shifted to leave out the zone's centre, so states at a band's very edge aren't sampled; a negative barrier means that the Fermi level lies in the band, and its size is rough", "VASP supplied the band edges' small steps from the k-mesh to the true extrema, and the spin–orbit shift"], "caution": "Some of these results are doubtful; see the notes after them.", "electron_barrier_eV": 1.17, "hole_barrier_eV": 0.59, "hse06_band_gap_eV": 1.76, "interface_energy_J_per_m2": -2.12, "interface_energy_with_no_reservoir_J_per_m2": -2.0, "values_are": "means over the cells", "cells_without_a_result": 0, "barrier_standard_error_eV": 0.12, "barrier_standard_error_is": "from the difference between a cell's two interfaces", "chemical_potentials_against_the_elements_eV": {"B": -0.1, "As": -0.1, "Ca": 0.0}, "cells": [{"contact_face": "(100)", "contact_strains_percent": [-3.9, -3.9], "area_angstrom2": 57.3, "formula": "As49B40Ca20", "electron_barrier_eV": 1.07, "hole_barrier_eV": 0.69, "interface_energy_J_per_m2": -2.33, "rough_electron_barriers_at_the_semiconductors_upper_and_lower_faces_from_the_field_in_its_middle_eV": [0.96, 1.18], "k_mesh": [4, 4, 1], "largest_force_eV_per_angstrom": 0.114, "relaxation_settled": true, "thickest_mixed_layer_angstrom": 5.4, "contact_atoms": 20, "contact_atoms_over_3.6_angstrom_from_the_semiconductors": 0, "structure_from_the_learned_potential": {"lattice_angstrom": [[3.384, 6.769, 0.0], [-6.769, 3.384, 0.0], [3.434, -1.482, 36.058]], "species": ["As", "Ca", "Ca", "Ca", "Ca", "As", "Ca", "Ca", "Ca", "Ca", "As", "As", "As", "As", "As", "B", "B", "B", "B", "B", "As", "As", "As", "As", "As", "B", "B", "B", "B", "B", "As", "As", "As", "As", "As", "B", "B", "B", "B", "B", "As", "As", "As", "As", "As", "B", "B", "B", "B", "B", "As", "As", "As", "As", "As", "B", "B", "B", "B", "B", "As", "As", "As", "As", "As", "B", "B", "B", "B", "B", "As", "As", "As", "As", "As", "B", "B", "B", "B", "B", "As", "As", "As", "As", "As", "B", "B", "B", "B", "B", "As", "As", "As", "As", "As", "Ca", "Ca", "Ca", "Ca", "As", "As", "Ca", "Ca", "Ca", "Ca", "Ca", "Ca", "Ca", "Ca"], "cartesian_positions_angstrom": [[1.054, 6.808, -16.037], [0.091, 4.585, -14.163], [-3.856, 5.399, -14.174], [-3.153, 9.341, -14.186], [-2.582, 1.793, -13.82], [0.242, 1.946, -12.899], [1.797, 3.798, -10.832], [-5.131, 3.544, -10.941], [-1.452, 6.737, -10.956], [-1.61, 3.064, -10.604], [-3.388, 5.181, -9.103], [-0.001, 5.089, -9.009], [-0.041, 8.341, -8.995], [-3.351, 8.786, -8.968], [0.013, 1.395, -8.904], [-1.705, 5.085, -7.82], [1.691, 5.106, -7.797], [-1.728, 1.651, -7.779], [-5.042, 5.053, -7.771], [-1.679, 8.495, -7.75], [-1.698, 3.382, -6.61], [-5.067, 6.778, -6.61], [-1.716, 6.772, -6.582], [1.666, 6.762, -6.537], [-5.024, 3.393, -6.534], [-0.025, 6.768, -5.373], [-3.358, 3.38, -5.363], [-3.391, 6.766, -5.389], [-6.761, 3.389, -5.384], [0.001, 3.393, -5.417], [-3.382, 1.69, -4.179], [-3.38, 5.079, -4.184], [-3.385, 8.46, -4.19], [0.001, 1.702, -4.197], [-0.006, 5.073, -4.192], [1.692, 5.077, -2.992], [-1.692, 1.692, -2.992], [-1.692, 5.077, -2.992], [-1.692, 8.461, -2.992], [-5.077, 5.077, -2.992], [1.692, 6.769, -1.795], [-1.692, 3.384, -1.795], [-1.692, 6.769, -1.795], [-5.077, 3.384, -1.795], [1.692, 3.384, -1.795], [-3.384, 6.769, -0.598], [-6.769, 3.384, -0.598], [0.0, 3.384, -0.598], [0.0, 6.769, -0.598], [-3.384, 3.384, -0.598], [-3.384, 8.461, 0.598], [0.0, 1.692, 0.598], [0.0, 5.077, 0.598], [-3.384, 1.692, 0.598], [-3.384, 5.077, 0.598], [-1.692, 5.077, 1.795], [-1.692, 8.461, 1.795], [-5.077, 5.077, 1.795], [1.692, 5.077, 1.795], [-1.692, 1.692, 1.795], [-1.692, 6.769, 2.992], [-5.077, 3.384, 2.992], [-5.077, 6.769, 2.992], [1.692, 6.769, 2.992], [-1.692, 3.384, 2.992], [-0.001, 3.388, 4.188], [0.0, 6.764, 4.187], [-3.386, 3.376, 4.19], [-3.386, 6.765, 4.184], [-3.384, 10.161, 4.187], [-0.005, 5.076, 5.389], [-3.375, 1.679, 5.39], [-3.382, 5.07, 5.382], [-3.389, 8.463, 5.369], [-0.007, 1.704, 5.391], [-1.699, 8.428, 6.556], [-5.076, 5.099, 6.571], [1.695, 5.107, 6.571], [-1.699, 5.044, 6.59], [-1.688, 1.698, 6.617], [-5.076, 3.364, 7.689], [-1.705, 6.724, 7.754], [1.694, 3.444, 7.75], [1.698, 6.78, 7.811], [-1.697, 3.374, 7.844], [-6.703, 3.353, 8.958], [-3.467, 3.375, 8.968], [-3.393, 6.773, 8.969], [-0.032, 6.75, 8.981], [0.045, 3.421, 9.004], [0.356, 1.677, 10.115], [-3.735, 5.085, 10.146], [-0.271, 8.43, 10.164], [-3.12, 8.442, 10.23], [-0.007, 5.112, 10.257], [1.852, 6.912, 11.879], [-2.021, 6.277, 12.249], [-4.55, 3.314, 12.363], [0.363, 3.345, 12.499], [-2.21, 3.877, 13.857], [0.241, 1.04, 14.294], [-2.536, 1.321, 15.306], [-4.062, 5.04, 15.708], [-3.2, 8.666, 15.533], [-0.208, 4.047, 15.863], [-0.281, 1.037, 18.764], [-3.317, 3.551, 19.153], [1.995, 4.175, 18.884], [-1.014, 6.641, 18.487]]}, "structure_relaxed_in_r2scan": {"lattice_angstrom": [[3.384, 6.769, 0.0], [-6.769, 3.384, 0.0], [3.43, -1.46, 36.337]], "species": ["As", "Ca", "Ca", "Ca", "Ca", "As", "Ca", "Ca", "Ca", "Ca", "As", "As", "As", "As", "As", "B", "B", "B", "B", "B", "As", "As", "As", "As", "As", "B", "B", "B", "B", "B", "As", "As", "As", "As", "As", "B", "B", "B", "B", "B", "As", "As", "As", "As", "As", "B", "B", "B", "B", "B", "As", "As", "As", "As", "As", "B", "B", "B", "B", "B", "As", "As", "As", "As", "As", "B", "B", "B", "B", "B", "As", "As", "As", "As", "As", "B", "B", "B", "B", "B", "As", "As", "As", "As", "As", "B", "B", "B", "B", "B", "As", "As", "As", "As", "As", "Ca", "Ca", "Ca", "Ca", "As", "As", "Ca", "Ca", "Ca", "Ca", "Ca", "Ca", "Ca", "Ca"], "cartesian_positions_angstrom": [[1.114, 6.667, -16.041], [0.019, 4.524, -14.137], [-3.862, 5.356, -14.097], [-3.199, 9.241, -14.142], [-2.625, 1.614, -13.796], [0.224, 1.87, -12.934], [1.73, 3.748, -10.82], [-5.249, 3.513, -10.842], [-1.497, 6.726, -10.848], [-1.661, 3.068, -10.667], [-3.4, 5.12, -9.061], [-0.018, 5.096, -8.987], [-0.03, 8.359, -8.98], [-3.348, 8.599, -8.988], [0.03, 1.616, -8.935], [-1.713, 5.081, -7.814], [1.701, 5.078, -7.82], [-1.7, 1.691, -7.798], [-5.052, 5.072, -7.773], [-1.689, 8.468, -7.766], [-1.706, 3.386, -6.59], [-5.064, 6.778, -6.587], [-1.711, 6.766, -6.574], [1.688, 6.766, -6.586], [-5.051, 3.389, -6.555], [-0.006, 6.766, -5.39], [-3.375, 3.384, -5.366], [-3.389, 6.768, -5.374], [-6.766, 3.386, -5.388], [-0.0, 3.391, -5.401], [-3.383, 1.689, -4.184], [-3.384, 5.077, -4.179], [-3.385, 8.463, -4.185], [-0.002, 1.698, -4.194], [-0.001, 5.077, -4.19], [1.692, 5.077, -2.992], [-1.692, 1.692, -2.992], [-1.692, 5.077, -2.992], [-1.692, 8.461, -2.992], [-5.077, 5.077, -2.992], [1.692, 6.769, -1.795], [-1.692, 3.384, -1.795], [-1.692, 6.769, -1.795], [-5.077, 3.384, -1.795], [1.692, 3.384, -1.795], [-3.384, 6.769, -0.598], [-6.769, 3.384, -0.598], [0.0, 3.384, -0.598], [0.0, 6.769, -0.598], [-3.384, 3.384, -0.598], [-3.384, 8.461, 0.598], [0.0, 1.692, 0.598], [0.0, 5.077, 0.598], [-3.384, 1.692, 0.598], [-3.384, 5.077, 0.598], [-1.692, 5.077, 1.795], [-1.692, 8.461, 1.795], [-5.077, 5.077, 1.795], [1.692, 5.077, 1.795], [-1.692, 1.692, 1.795], [-1.692, 6.769, 2.992], [-5.077, 3.384, 2.992], [-5.077, 6.769, 2.992], [1.692, 6.769, 2.992], [-1.692, 3.384, 2.992], [-0.0, 3.39, 4.186], [0.0, 6.766, 4.186], [-3.386, 3.379, 4.187], [-3.385, 6.768, 4.182], [-3.384, 10.164, 4.186], [-0.002, 5.078, 5.384], [-3.376, 1.681, 5.384], [-3.383, 5.072, 5.376], [-3.388, 8.466, 5.365], [-0.004, 1.708, 5.388], [-1.697, 8.437, 6.549], [-5.074, 5.108, 6.568], [1.698, 5.11, 6.57], [-1.699, 5.047, 6.582], [-1.689, 1.699, 6.608], [-5.071, 3.376, 7.691], [-1.705, 6.729, 7.747], [1.699, 3.449, 7.762], [1.703, 6.781, 7.809], [-1.693, 3.373, 7.836], [-6.692, 3.372, 8.96], [-3.463, 3.38, 8.968], [-3.383, 6.782, 8.976], [-0.036, 6.749, 8.979], [0.045, 3.429, 9.017], [0.353, 1.684, 10.125], [-3.684, 5.091, 10.152], [-0.281, 8.435, 10.144], [-3.07, 8.455, 10.207], [-0.045, 5.119, 10.251], [1.823, 6.94, 11.91], [-2.004, 6.17, 12.394], [-4.593, 3.275, 12.372], [0.364, 3.352, 12.536], [-2.247, 3.696, 13.869], [0.268, 1.027, 14.307], [-2.546, 1.139, 15.307], [-4.046, 4.864, 15.796], [-3.176, 8.631, 15.544], [-0.242, 3.907, 15.902], [-0.198, 0.929, 19.009], [-3.299, 3.496, 19.422], [2.055, 4.128, 19.064], [-0.972, 6.671, 18.589]]}}, {"contact_face": "(111)", "contact_strains_percent": [3.2, -0.7], "area_angstrom2": 68.7, "formula": "As58B48Ca25", "electron_barrier_eV": 1.37, "hole_barrier_eV": 0.39, "interface_energy_J_per_m2": -2.06, "rough_electron_barriers_at_the_semiconductors_upper_and_lower_faces_from_the_field_in_its_middle_eV": [1.49, 1.25], "k_mesh": [4, 4, 1], "largest_force_eV_per_angstrom": 0.114, "relaxation_settled": true, "thickest_mixed_layer_angstrom": 2.1, "contact_atoms": 25, "contact_atoms_over_3.6_angstrom_from_the_semiconductors": 6, "structure_from_the_learned_potential": {"lattice_angstrom": [[-6.769, 0.0, 0.0], [-3.384, -10.154, 0.0], [-0.139, 1.657, 36.895]], "species": ["As", "As", "Ca", "Ca", "Ca", "Ca", "Ca", "As", "As", "As", "As", "As", "As", "B", "B", "B", "B", "B", "B", "As", "As", "As", "As", "As", "As", "B", "B", "B", "B", "B", "B", "As", "As", "As", "As", "As", "As", "B", "B", "B", "B", "B", "B", "As", "As", "As", "As", "As", "As", "B", "B", "B", "B", "B", "B", "As", "As", "As", "As", "As", "As", "B", "B", "B", "B", "B", "B", "As", "As", "As", "As", "As", "As", "B", "B", "B", "B", "B", "B", "As", "As", "As", "As", "As", "As", "B", "B", "B", "B", "B", "B", "As", "As", "As", "As", "As", "As", "B", "B", "B", "B", "B", "B", "As", "As", "As", "As", "As", "As", "Ca", "Ca", "Ca", "Ca", "Ca", "As", "As", "Ca", "Ca", "Ca", "Ca", "Ca", "Ca", "Ca", "Ca", "Ca", "Ca", "Ca", "Ca", "Ca", "Ca", "Ca"], "cartesian_positions_angstrom": [[-3.077, -3.768, -12.865], [-6.465, -9.714, -12.854], [-5.103, -7.723, -11.345], [-8.483, -5.742, -11.341], [-1.758, -1.665, -11.369], [-5.001, -3.688, -10.649], [-8.383, -9.843, -10.628], [-6.739, -1.71, -9.126], [-3.414, -1.705, -9.073], [-3.377, -8.054, -8.941], [-6.759, -5.471, -8.938], [-3.383, -5.48, -8.918], [-6.765, -8.044, -8.919], [-1.689, -1.694, -7.906], [-5.083, -1.694, -7.861], [-8.458, -5.168, -7.731], [-5.074, -8.365, -7.73], [-8.459, -8.37, -7.727], [-5.075, -5.164, -7.724], [-1.686, 0.0, -6.658], [-1.686, -3.382, -6.655], [-8.466, -10.147, -6.632], [-5.081, -3.388, -6.628], [-8.459, -6.763, -6.445], [-5.074, -6.771, -6.444], [-6.767, -6.77, -5.303], [-6.773, -3.393, -5.424], [-3.383, -6.764, -5.303], [-3.379, -3.388, -5.431], [-3.38, 0.005, -5.434], [-6.774, 0.01, -5.426], [-6.77, -5.057, -4.173], [-6.77, -1.691, -4.215], [-3.382, -5.053, -4.175], [-3.382, -1.69, -4.217], [-6.767, -8.482, -4.176], [-3.386, -8.478, -4.174], [-5.077, -8.461, -2.992], [-5.077, -5.077, -2.992], [-8.461, -8.461, -2.992], [-8.461, -5.077, -2.992], [-1.692, -1.692, -2.992], [-5.077, -1.692, -2.992], [-5.077, -6.769, -1.795], [-5.077, -3.384, -1.795], [-8.461, -6.769, -1.795], [-1.692, -3.384, -1.795], [-5.077, -10.154, -1.795], [-8.461, -10.154, -1.795], [-6.769, 0.0, -0.598], [-3.384, -6.769, -0.598], [-3.384, 0.0, -0.598], [-6.769, -6.769, -0.598], [-6.769, -3.384, -0.598], [-3.384, -3.384, -0.598], [-3.384, -8.461, 0.598], [-3.384, -5.077, 0.598], [-6.769, -8.461, 0.598], [-6.769, -5.077, 0.598], [-6.769, -1.692, 0.598], [-3.384, -1.692, 0.598], [-5.077, -1.692, 1.795], [-8.461, -8.461, 1.795], [-1.692, -1.692, 1.795], [-5.077, -8.461, 1.795], [-5.077, -5.077, 1.795], [-8.461, -5.077, 1.795], [-5.077, 0.0, 2.992], [-8.461, -6.769, 2.992], [-1.692, 0.0, 2.992], [-5.077, -6.769, 2.992], [-5.077, -3.384, 2.992], [-1.692, -3.384, 2.992], [-3.386, -3.384, 4.188], [-3.385, -0.007, 4.185], [-6.769, -3.382, 4.188], [-6.77, -0.006, 4.187], [-3.386, -6.772, 4.188], [-6.769, -6.771, 4.187], [-3.387, -1.692, 5.393], [-6.767, -8.47, 5.377], [-6.768, -1.692, 5.394], [-3.389, -8.469, 5.383], [-3.386, -5.076, 5.381], [-6.768, -5.073, 5.38], [-8.458, -8.47, 6.565], [-1.693, -5.069, 6.574], [-5.078, -5.084, 6.578], [-1.694, -1.686, 6.591], [-5.083, -8.47, 6.586], [-5.077, -1.7, 6.6], [-8.457, -6.775, 7.73], [-8.461, -10.144, 7.777], [-1.699, -3.373, 7.774], [-5.085, -6.776, 7.764], [-5.081, -10.151, 7.798], [-5.08, -3.41, 7.784], [-3.371, -6.781, 8.926], [-6.787, -6.769, 8.963], [-0.002, -0.002, 9.002], [-6.788, -3.388, 8.987], [-6.773, -10.15, 9.012], [-3.377, -3.391, 8.996], [-3.347, -5.135, 10.15], [-6.674, -1.708, 10.193], [-3.31, -8.426, 10.196], [-6.838, -8.429, 10.211], [-6.835, -5.094, 10.199], [-3.499, -1.694, 10.222], [-5.046, -10.047, 11.914], [-1.837, -3.472, 12.027], [-5.074, -6.221, 12.185], [-8.46, -7.294, 12.326], [-5.127, -1.734, 12.688], [-4.025, -4.167, 13.98], [-0.841, -1.656, 14.117], [-6.5, -8.218, 15.672], [-3.098, -6.133, 15.823], [-6.488, -4.042, 15.505], [-3.048, -2.13, 15.85], [-9.826, -9.978, 15.883], [-5.449, -10.133, 19.06], [-8.798, -8.128, 19.059], [-5.425, -6.074, 18.967], [-1.982, -4.107, 19.068], [-5.412, -2.022, 19.048], [-0.978, -2.086, 22.267], [-7.809, -10.159, 22.47], [-4.383, -8.064, 22.252], [-7.776, -6.116, 22.326], [-4.384, -4.053, 22.308]]}, "structure_relaxed_in_r2scan": {"lattice_angstrom": [[-6.769, 0.0, 0.0], [-3.384, -10.154, 0.0], [-0.326, 1.697, 36.891]], "species": ["As", "As", "Ca", "Ca", "Ca", "Ca", "Ca", "As", "As", "As", "As", "As", "As", "B", "B", "B", "B", "B", "B", "As", "As", "As", "As", "As", "As", "B", "B", "B", "B", "B", "B", "As", "As", "As", "As", "As", "As", "B", "B", "B", "B", "B", "B", "As", "As", "As", "As", "As", "As", "B", "B", "B", "B", "B", "B", "As", "As", "As", "As", "As", "As", "B", "B", "B", "B", "B", "B", "As", "As", "As", "As", "As", "As", "B", "B", "B", "B", "B", "B", "As", "As", "As", "As", "As", "As", "B", "B", "B", "B", "B", "B", "As", "As", "As", "As", "As", "As", "B", "B", "B", "B", "B", "B", "As", "As", "As", "As", "As", "As", "Ca", "Ca", "Ca", "Ca", "Ca", "As", "As", "Ca", "Ca", "Ca", "Ca", "Ca", "Ca", "Ca", "Ca", "Ca", "Ca", "Ca", "Ca", "Ca", "Ca", "Ca"], "cartesian_positions_angstrom": [[-3.008, -3.774, -12.827], [-6.348, -9.744, -12.838], [-5.106, -7.684, -11.348], [-8.475, -5.794, -11.341], [-1.717, -1.688, -11.331], [-5.015, -3.657, -10.694], [-8.385, -9.868, -10.702], [-6.724, -1.684, -9.11], [-3.426, -1.688, -9.077], [-3.379, -8.091, -8.961], [-6.759, -5.442, -8.953], [-3.398, -5.457, -8.946], [-6.782, -8.076, -8.943], [-1.688, -1.691, -7.926], [-5.081, -1.691, -7.852], [-8.462, -5.171, -7.768], [-5.079, -8.366, -7.768], [-8.468, -8.378, -7.754], [-5.079, -5.159, -7.751], [-1.691, 0.004, -6.675], [-1.691, -3.388, -6.676], [-8.467, -10.147, -6.634], [-5.083, -3.391, -6.633], [-8.464, -6.766, -6.478], [-5.078, -6.771, -6.477], [-6.771, -6.77, -5.317], [-6.777, -3.399, -5.428], [-3.386, -6.771, -5.317], [-3.381, -3.396, -5.434], [-3.382, 0.011, -5.432], [-6.776, 0.014, -5.428], [-6.772, -5.06, -4.18], [-6.773, -1.693, -4.221], [-3.382, -5.059, -4.183], [-3.382, -1.694, -4.222], [-6.766, -8.482, -4.182], [-3.388, -8.48, -4.179], [-5.077, -8.461, -2.992], [-5.077, -5.077, -2.992], [-8.461, -8.461, -2.992], [-8.461, -5.077, -2.992], [-1.692, -1.692, -2.992], [-5.077, -1.692, -2.992], [-5.077, -6.769, -1.795], [-5.077, -3.384, -1.795], [-8.461, -6.769, -1.795], [-1.692, -3.384, -1.795], [-5.077, -10.154, -1.795], [-8.461, -10.154, -1.795], [-6.769, 0.0, -0.598], [-3.384, -6.769, -0.598], [-3.384, 0.0, -0.598], [-6.769, -6.769, -0.598], [-6.769, -3.384, -0.598], [-3.384, -3.384, -0.598], [-3.384, -8.461, 0.598], [-3.384, -5.077, 0.598], [-6.769, -8.461, 0.598], [-6.769, -5.077, 0.598], [-6.769, -1.692, 0.598], [-3.384, -1.692, 0.598], [-5.077, -1.692, 1.795], [-8.461, -8.461, 1.795], [-1.692, -1.692, 1.795], [-5.077, -8.461, 1.795], [-5.077, -5.077, 1.795], [-8.461, -5.077, 1.795], [-5.077, 0.0, 2.992], [-8.461, -6.769, 2.992], [-1.692, 0.0, 2.992], [-5.077, -6.769, 2.992], [-5.077, -3.384, 2.992], [-1.692, -3.384, 2.992], [-3.386, -3.386, 4.188], [-3.385, -0.006, 4.187], [-6.768, -3.382, 4.19], [-6.769, -0.005, 4.19], [-3.385, -6.773, 4.188], [-6.768, -6.773, 4.188], [-3.385, -1.697, 5.391], [-6.769, -8.472, 5.377], [-6.77, -1.694, 5.396], [-3.384, -8.469, 5.381], [-3.386, -5.078, 5.38], [-6.766, -5.075, 5.379], [-8.457, -8.475, 6.577], [-1.691, -5.072, 6.571], [-5.076, -5.078, 6.587], [-1.696, -1.694, 6.599], [-5.08, -8.474, 6.575], [-5.075, -1.702, 6.605], [-8.458, -6.772, 7.734], [-8.458, -10.156, 7.79], [-1.694, -3.392, 7.783], [-5.086, -6.785, 7.754], [-5.078, -10.149, 7.79], [-5.073, -3.4, 7.804], [-3.378, -6.785, 8.936], [-6.785, -6.772, 8.968], [-0.002, -0.005, 9.012], [-6.785, -3.392, 9.018], [-6.764, -10.158, 9.028], [-3.369, -3.407, 9.034], [-3.377, -5.154, 10.165], [-6.747, -1.695, 10.187], [-3.291, -8.434, 10.17], [-6.853, -8.435, 10.191], [-6.766, -5.106, 10.188], [-3.435, -1.699, 10.212], [-5.053, -10.008, 12.005], [-1.826, -3.516, 12.078], [-5.114, -6.115, 12.354], [-8.505, -7.502, 12.422], [-5.116, -1.696, 12.647], [-4.014, -4.036, 13.97], [-0.79, -1.684, 14.095], [-6.405, -8.148, 15.633], [-3.058, -6.006, 15.793], [-6.401, -3.95, 15.591], [-2.992, -2.061, 15.842], [-9.787, -9.89, 15.743], [-5.456, -10.13, 19.009], [-8.827, -8.1, 18.999], [-5.485, -6.027, 18.943], [-2.062, -4.03, 19.119], [-5.428, -1.996, 19.044], [-1.069, -2.089, 22.346], [-7.853, -10.134, 22.423], [-4.44, -8.02, 22.302], [-7.832, -6.104, 22.348], [-4.476, -4.01, 22.329]]}}, {"contact_face": "(110)", "contact_strains_percent": [5.3, -0.7], "area_angstrom2": 68.7, "formula": "As64B54Ca19", "electron_barrier_eV": 1.08, "hole_barrier_eV": 0.68, "interface_energy_J_per_m2": -1.98, "rough_electron_barriers_at_the_semiconductors_upper_and_lower_faces_from_the_field_in_its_middle_eV": [1.42, 0.75], "k_mesh": [4, 4, 1], "largest_force_eV_per_angstrom": 0.125, "relaxation_settled": true, "thickest_mixed_layer_angstrom": 2.7, "contact_atoms": 19, "contact_atoms_over_3.6_angstrom_from_the_semiconductors": 0, "structure_from_the_learned_potential": {"lattice_angstrom": [[6.769, 0.0, 0.0], [0.0, 10.154, 0.0], [1.383, -3.741, 34.716]], "species": ["As", "As", "Ca", "Ca", "Ca", "Ca", "Ca", "As", "As", "As", "As", "As", "As", "B", "B", "B", "B", "B", "B", "As", "As", "As", "As", "As", "As", "B", "B", "B", "B", "B", "B", "As", "As", "As", "As", "As", "As", "B", "B", "B", "B", "B", "B", "As", "As", "As", "As", "As", "As", "B", "B", "B", "B", "B", "B", "As", "As", "As", "As", "As", "As", "B", "B", "B", "B", "B", "B", "As", "As", "As", "As", "As", "As", "B", "B", "B", "B", "B", "B", "As", "As", "As", "As", "As", "As", "B", "B", "B", "B", "B", "B", "As", "As", "As", "As", "As", "As", "B", "B", "B", "B", "B", "B", "As", "As", "As", "As", "As", "As", "B", "B", "B", "B", "B", "B", "As", "As", "As", "As", "As", "As", "Ca", "Ca", "Ca", "Ca", "Ca", "As", "As", "Ca", "Ca", "Ca", "Ca", "Ca", "Ca", "Ca", "Ca", "Ca"], "cartesian_positions_angstrom": [[5.419, 0.159, -15.429], [1.246, 6.232, -15.292], [6.908, 8.441, -13.734], [3.463, 1.18, -13.263], [0.006, 5.257, -12.552], [3.26, 5.368, -13.101], [0.0, 1.532, -12.936], [4.991, 3.294, -11.522], [1.771, 3.275, -11.513], [1.695, 9.78, -11.332], [5.094, 9.779, -11.318], [5.061, 7.232, -11.361], [1.703, 7.221, -11.3], [6.767, 3.348, -10.3], [3.38, 3.363, -10.21], [6.773, 10.072, -10.107], [3.394, 10.068, -10.125], [3.389, 6.886, -10.128], [6.765, 6.877, -10.122], [6.769, 1.686, -9.02], [3.387, 1.674, -9.006], [6.767, 5.077, -9.058], [3.389, 5.093, -9.044], [3.39, 8.473, -8.825], [6.768, 8.467, -8.822], [5.078, 1.683, -7.809], [1.692, 1.683, -7.811], [1.694, 5.089, -7.837], [5.076, 5.085, -7.833], [1.693, 8.463, -7.686], [5.079, 8.468, -7.681], [5.079, 3.389, -6.621], [1.692, 3.39, -6.625], [1.691, 6.745, -6.565], [5.08, 6.745, -6.564], [1.688, 0.023, -6.554], [5.08, 0.026, -6.55], [3.383, 0.018, -5.368], [3.384, 3.388, -5.412], [3.384, 6.748, -5.375], [-0.0, 0.016, -5.363], [0.001, 3.389, -5.41], [0.0, 6.751, -5.373], [3.384, 1.706, -4.188], [3.385, 5.066, -4.187], [3.385, 8.46, -4.191], [0.001, 1.706, -4.186], [0.001, 5.068, -4.186], [0.001, 8.46, -4.188], [5.077, 8.461, -2.992], [5.077, 1.692, -2.992], [5.077, 5.077, -2.992], [1.692, 8.461, -2.992], [1.692, 1.692, -2.992], [1.692, 5.077, -2.992], [5.077, 0.0, -1.795], [5.077, 3.384, -1.795], [5.077, 6.769, -1.795], [1.692, 0.0, -1.795], [1.692, 3.384, -1.795], [1.692, 6.769, -1.795], [0.0, 6.769, -0.598], [0.0, 0.0, -0.598], [0.0, 3.384, -0.598], [3.384, 6.769, -0.598], [3.384, 0.0, -0.598], [3.384, 3.384, -0.598], [0.0, 8.461, 0.598], [0.0, 1.692, 0.598], [0.0, 5.077, 0.598], [3.384, 8.461, 0.598], [3.384, 1.692, 0.598], [3.384, 5.077, 0.598], [1.692, 5.077, 1.795], [1.692, 8.461, 1.795], [1.692, 1.692, 1.795], [5.077, 5.077, 1.795], [5.077, 8.461, 1.795], [5.077, 1.692, 1.795], [1.692, 6.769, 2.992], [1.692, 0.0, 2.992], [1.692, 3.384, 2.992], [5.077, 6.769, 2.992], [5.077, 0.0, 2.992], [5.077, 3.384, 2.992], [3.388, 3.387, 4.185], [3.388, 6.766, 4.185], [3.389, -0.002, 4.188], [-0.004, 3.387, 4.189], [-0.005, 6.766, 4.186], [-0.005, -0.003, 4.19], [3.388, 5.077, 5.387], [3.392, 8.454, 5.382], [3.391, 1.697, 5.378], [-0.008, 5.08, 5.391], [-0.009, 8.453, 5.385], [-0.005, 1.694, 5.384], [1.692, 8.452, 6.557], [1.698, 1.693, 6.562], [1.692, 5.081, 6.572], [5.073, 1.697, 6.593], [5.074, 8.449, 6.603], [5.07, 5.078, 6.606], [1.697, 10.143, 7.718], [1.689, 3.386, 7.741], [1.696, 6.776, 7.751], [5.067, 0.002, 7.778], [5.07, 3.388, 7.801], [5.068, 6.758, 7.823], [0.023, 10.145, 8.928], [3.358, 10.134, 8.964], [3.356, 3.401, 8.988], [0.025, 6.768, 8.985], [0.017, 3.397, 8.988], [3.35, 6.77, 9.023], [3.222, 1.675, 10.149], [0.096, 8.482, 10.143], [0.103, 1.678, 10.173], [0.193, 5.077, 10.216], [3.293, 8.451, 10.251], [3.208, 5.095, 10.241], [4.996, 3.329, 11.633], [5.35, 6.796, 11.984], [4.974, 0.054, 11.993], [1.617, -0.0, 11.995], [1.659, 3.987, 12.654], [3.204, 1.771, 14.12], [6.582, 8.725, 13.954], [0.337, 1.174, 15.093], [2.506, 7.767, 14.659], [4.647, 4.205, 15.115], [3.756, 1.014, 17.041], [5.996, 7.736, 16.634], [1.319, 4.299, 17.234], [0.421, 0.712, 18.817], [2.61, 7.587, 18.366], [4.803, 4.426, 18.977]]}, "structure_relaxed_in_r2scan": {"lattice_angstrom": [[6.769, 0.0, 0.0], [0.0, 10.154, 0.0], [1.394, -3.8, 34.853]], "species": ["As", "As", "Ca", "Ca", "Ca", "Ca", "Ca", "As", "As", "As", "As", "As", "As", "B", "B", "B", "B", "B", "B", "As", "As", "As", "As", "As", "As", "B", "B", "B", "B", "B", "B", "As", "As", "As", "As", "As", "As", "B", "B", "B", "B", "B", "B", "As", "As", "As", "As", "As", "As", "B", "B", "B", "B", "B", "B", "As", "As", "As", "As", "As", "As", "B", "B", "B", "B", "B", "B", "As", "As", "As", "As", "As", "As", "B", "B", "B", "B", "B", "B", "As", "As", "As", "As", "As", "As", "B", "B", "B", "B", "B", "B", "As", "As", "As", "As", "As", "As", "B", "B", "B", "B", "B", "B", "As", "As", "As", "As", "As", "As", "B", "B", "B", "B", "B", "B", "As", "As", "As", "As", "As", "As", "Ca", "Ca", "Ca", "Ca", "Ca", "As", "As", "Ca", "Ca", "Ca", "Ca", "Ca", "Ca", "Ca", "Ca", "Ca"], "cartesian_positions_angstrom": [[5.527, 0.203, -15.511], [1.243, 6.308, -15.406], [6.967, 8.49, -13.794], [3.534, 1.236, -13.394], [-0.048, 5.24, -12.788], [3.223, 5.239, -13.366], [0.048, 1.606, -13.052], [5.006, 3.33, -11.512], [1.748, 3.331, -11.489], [1.687, 9.818, -11.356], [5.104, 9.801, -11.358], [5.062, 7.175, -11.385], [1.697, 7.153, -11.359], [6.761, 3.363, -10.295], [3.383, 3.372, -10.23], [6.774, 10.071, -10.136], [3.392, 10.069, -10.168], [3.385, 6.873, -10.17], [6.763, 6.86, -10.164], [6.765, 1.683, -9.031], [3.384, 1.671, -9.025], [6.765, 5.079, -9.057], [3.387, 5.096, -9.048], [3.387, 8.467, -8.873], [6.769, 8.458, -8.866], [5.076, 1.678, -7.813], [1.69, 1.677, -7.816], [1.692, 5.09, -7.835], [5.076, 5.091, -7.83], [1.693, 8.46, -7.708], [5.076, 8.463, -7.706], [5.074, 3.388, -6.625], [1.694, 3.387, -6.628], [1.692, 6.746, -6.571], [5.078, 6.749, -6.569], [1.689, 0.018, -6.563], [5.078, 0.019, -6.562], [3.383, 0.013, -5.374], [3.384, 3.386, -5.412], [3.385, 6.752, -5.378], [-0.001, 0.012, -5.371], [-0.0, 3.386, -5.415], [0.0, 6.755, -5.376], [3.384, 1.702, -4.19], [3.384, 5.067, -4.19], [3.384, 8.46, -4.191], [0.0, 1.703, -4.19], [0.0, 5.068, -4.191], [-0.0, 8.46, -4.189], [5.077, 8.461, -2.992], [5.077, 1.692, -2.992], [5.077, 5.077, -2.992], [1.692, 8.461, -2.992], [1.692, 1.692, -2.992], [1.692, 5.077, -2.992], [5.077, 0.0, -1.795], [5.077, 3.384, -1.795], [5.077, 6.769, -1.795], [1.692, 0.0, -1.795], [1.692, 3.384, -1.795], [1.692, 6.769, -1.795], [0.0, 6.769, -0.598], [0.0, 0.0, -0.598], [0.0, 3.384, -0.598], [3.384, 6.769, -0.598], [3.384, 0.0, -0.598], [3.384, 3.384, -0.598], [0.0, 8.461, 0.598], [0.0, 1.692, 0.598], [0.0, 5.077, 0.598], [3.384, 8.461, 0.598], [3.384, 1.692, 0.598], [3.384, 5.077, 0.598], [1.692, 5.077, 1.795], [1.692, 8.461, 1.795], [1.692, 1.692, 1.795], [5.077, 5.077, 1.795], [5.077, 8.461, 1.795], [5.077, 1.692, 1.795], [1.692, 6.769, 2.992], [1.692, 0.0, 2.992], [1.692, 3.384, 2.992], [5.077, 6.769, 2.992], [5.077, 0.0, 2.992], [5.077, 3.384, 2.992], [3.387, 3.386, 4.186], [3.387, 6.765, 4.188], [3.389, -0.001, 4.19], [-0.003, 3.385, 4.191], [-0.003, 6.765, 4.186], [-0.005, -0.003, 4.19], [3.386, 5.074, 5.39], [3.389, 8.454, 5.381], [3.391, 1.698, 5.381], [-0.007, 5.078, 5.392], [-0.007, 8.45, 5.381], [-0.004, 1.693, 5.386], [1.689, 8.456, 6.558], [1.698, 1.689, 6.565], [1.69, 5.074, 6.582], [5.075, 1.697, 6.593], [5.076, 8.447, 6.594], [5.071, 5.076, 6.604], [1.698, 10.144, 7.737], [1.688, 3.374, 7.766], [1.695, 6.776, 7.76], [5.076, -0.007, 7.768], [5.072, 3.392, 7.81], [5.069, 6.758, 7.82], [0.016, 10.152, 8.943], [3.38, 10.132, 8.965], [3.354, 3.384, 9.005], [0.026, 6.771, 8.997], [0.021, 3.386, 9.02], [3.346, 6.765, 9.034], [3.242, 1.658, 10.147], [0.103, 8.484, 10.144], [0.01, 1.673, 10.191], [0.207, 5.079, 10.209], [3.313, 8.461, 10.234], [3.199, 5.076, 10.221], [4.961, 3.297, 11.701], [5.35, 6.818, 12.018], [5.005, 0.065, 11.955], [1.643, 0.084, 11.977], [1.652, 4.271, 12.858], [3.256, 1.856, 14.065], [6.611, 8.766, 13.932], [0.387, 1.223, 15.069], [2.54, 7.932, 14.781], [4.713, 4.282, 15.137], [3.745, 1.039, 17.016], [6.101, 7.758, 16.641], [1.363, 4.384, 17.347], [0.402, 0.688, 18.742], [2.748, 7.676, 18.445], [4.874, 4.417, 18.993]]}}], "notes_on_the_results": {"notes": ["in cells 1, 2 and 3 the two interfaces together are rich in the semiconductor's anions, as the search could choose among a face's endings and add atoms; a real contact with fewer to draw on could have another barrier", "in cells 1 and 3 none of the contact's atoms is clear of the semiconductor's, so the Fermi level is the reacted layer's, which needn't be a metal", "in all of its cells the two crystals have mixed, so the interface isn't abrupt: the barrier there is that of the mixed layer found, and not of the contact's own crystal and face, and the interface energy includes the heat of that reaction, as far as this thin cell and short search let it go", "the search could add or remove atoms at the chemical potentials given, as if from a reservoir, and the interface energy includes what that gained; had the two crystals been their only source, with pure elements left over, the same cells would give −2.00 J/m², or less if those elements reacted in turn"]}, "run_times": ["structure search with the learned potential PET-MAD, 3 runs (109 to 137 atoms): 567 to 591 s each on 16 vCPUs (AMD EPYC).", "r²SCAN relaxation in our DFT code, 3 runs (109 to 137 atoms): 248 to 343 s each on 16 vCPUs (AMD EPYC, Intel Xeon).", "r²SCAN single point in our DFT code (109 atoms): 373 s on 16 vCPUs (Intel Xeon).", "r²SCAN single point in our DFT code, 2 runs (131 to 137 atoms): 255 to 399 s each on 16 vCPUs (AMD EPYC, Intel Xeon)."]}